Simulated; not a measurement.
{"formula": "C10H9Cl4N3Pt", "space_group": "P2_1/m", "property": "band gap", "method": {"name": "HSE06, without phonons or spin–orbit coupling, but for the values that name the coupling", "program": "dft", "known_error": ""}, "notes": ["The change that spin–orbit coupling makes to the gap is from HSE06 made self-consistent with it.", "Coordinates of k are in the reciprocal axes of the conventional cell."], "values": {"band_gap_eV": 2.18, "gap_type": "indirect", "valence_top_at": "zone-boundary point k = (0.5, 0, 0)", "conduction_bottom_at": "zone-boundary point k = (0.5, 0, −0.5)", "least_direct_gap_eV": 2.3, "least_direct_gap_at": "zone-boundary point k = (0.5, 0, −0.5)", "band_gap_with_spin_orbit_eV": 2.24, "least_direct_gap_with_spin_orbit_eV": 2.37}, "structure": {"cell": {"a": 6.574, "b": 13.95, "c": 7.612, "beta": 114.47}, "sites": [["Pt", "2e", 0.0195, 0.25, 0.3183], ["C", "4f", 0.1766, 0.1617, 0.0424], ["C", "4f", 0.2296, 0.0639, 0.3068], ["C", "4f", 0.2292, 0.0852, 0.9503], ["C", "4f", 0.2834, 0.5023, 0.0412], ["C", "4f", 0.292, 0.5125, 0.2263], ["N", "2e", 0.1373, 0.25, 0.9551], ["N", "4f", 0.1648, 0.1484, 0.2131], ["H", "2e", 0.1468, 0.25, 0.825], ["H", "4f", 0.2209, 0.0593, 0.4452], ["H", "4f", 0.2274, 0.0971, 0.809], ["H", "4f", 0.3201, 0.5625, 0.9693], ["H", "4f", 0.3378, 0.5798, 0.3039], ["Cl", "2e", 0.3377, 0.25, 0.6078], ["Cl", "2e", 0.7007, 0.25, 0.0287], ["Cl", "4f", 0.1492, 0.6341, 0.5667]], "relaxed_in": "r²SCAN+rVV10", "starting_structure": "a measured one from the Crystallography Open Database"}, "ground_state": {"method": "r²SCAN+rVV10", "program": "dft", "energy_above_hull_meV_per_atom": 223, "band_gap_eV": 1.43, "band_gap_with_spin_orbit_eV": 1.48, "magnetic_order": "none"}, "run_times": {"this_property": ["HSE06 single point with band energies (54 atoms, 20 k-points, bands at 6 k-points): 63 s on 32 vCPUs (Intel Xeon).", "HSE06 single point with band energies (54 atoms, 10 k-points, bands at 2 k-points): 28 s on 16 vCPUs (Intel Xeon).", "HSE06+SOC single point with band energies (54 atoms, 10 k-points, bands at 2 k-points): 4.2 min on 32 vCPUs (Intel Xeon).", "Together these used 2.9 vCPU-hours."]}}